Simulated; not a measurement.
{"formula": "Co2Ni3Rh", "space_group": "C2/m", "property": "orbital make-up of the electronic states", "method": {"name": "r²SCAN, with Löwdin's projections of the states", "program": "our DFT code", "known_error": "In our tests on 61 crystals, our DFT code and VASP agreed within 0.05 eV on a centre and 1 point on a share nine times in ten, but another choice of orbitals often changes a share by 10 to 60% of itself, and typically moves a centre by 0.1 eV, or by 0.3 for an early metal's d and 0.7 for a metal's p."}, "notes": ["Our DFT code projects the states on free atoms' orbitals, made orthogonal by Löwdin's method, and our own script averages over energy, so counts and shares are approximate.", "A shell's centre is the mean energy of the middle 80% of its filled states, over all its element's atoms, and its marks are the means around their 10% and 90% points. Its count includes its share of the bonds, so a formally empty shell has one too.", "Energies are from the Fermi level, and states are counted down to −12 eV. A shell may have gaps between its marks, so its centre is a mean and needn't be a level. Weight in a distant band can pull a mark far out, and the centre too.", "Densities of states are of both spins, and are converged to about 5%, except beside narrow peaks and in dips. Those at the Fermi level are averaged over about 0.1 eV, so beside a steep edge they take in its tail.", "The rest of the states lies in shells that aren't named, such as most elements' outer s, or in no orbital, as between the atoms. Most metals' empty p shells aren't projected on, so their neighbours' counts and shares take in part of that weight.", "The remaining notes are on the crystal's structure and ground state.", "r²SCAN puts the magnetic metals Cr, Fe and Co too low in energy beside many of their compounds, so one that has been made can seem unstable, most of all where that element is among its competing phases.", "r²SCAN can give a metal moments that are too large, or that the real one lacks, and can choose the wrong order."], "caution": "The crystal's structure or ground state is in some doubt; see the notes after the results.", "values": {"filled_shells": {"Co 3d": {"electrons_per_atom": 7.7, "centre_eV": -2.92, "lower_mark_eV": -5.1, "upper_mark_eV": -0.9}, "Ni 3d": {"electrons_per_atom": 8.8, "centre_eV": -2.36, "lower_mark_eV": -4.3, "upper_mark_eV": -0.8}, "Rh 4d": {"electrons_per_atom": 8.3, "centre_eV": -3.28, "lower_mark_eV": -5.6, "upper_mark_eV": -0.8}}, "states_at_the_fermi_level_per_eV_per_atom": 0.93, "mean_states_per_eV_per_atom_in_ranges_from_the_fermi_level": {"−1.5 to 0 eV": 1.48, "−0.3 to 0 eV": 0.91, "0 to 0.3 eV": 1.05, "0 to 1.5 eV": 0.93}, "shares_at_the_fermi_level_percent": {"Ni 3d": 55, "Co 3d": 26, "Rh 4d": 10, "the rest": 9}, "states_at_the_fermi_level_per_eV_per_atom_of_its_element": {"Co 3d": 0.73, "Ni 3d": 1.02, "Rh 4d": 0.55}}, "structure": {"cell": {"a": 15.323, "b": 2.556, "c": 8.177, "beta": 122.35}, "sites": [["Co", "4i", 0.0618, 0, 0.1942], ["Co", "4i", 0.2726, 0, 0.6438], ["Ni", "4i", 0.0552, 0, 0.6754], ["Ni", "4i", 0.2805, 0, 0.1594], ["Ni", "4i", 0.3902, 0, 0.5158], ["Rh", "4i", 0.3909, 0, 0.0134]], "relaxed_in": "r²SCAN", "starting_structure": "a calculated one from the Alexandria database"}, "ground_state": {"method": "r²SCAN", "program": "our DFT code", "energy_above_hull_meV_per_atom": 40, "magnetic_order": "ferromagnetic"}, "notes_on_the_results": {"notes": ["Within 1.5 eV of the Fermi level the density of states, per eV and atom and averaged over about 0.1 eV, is highest (2.56) at −1.45 eV. Within 1.5 eV of the Fermi level it is lowest (0.35) at the upper end of that range.", "The remaining notes are on the crystal's structure and ground state.", "The ground state leaves out spin–orbit coupling, which is strong on Rh, and can change or remove the moments, and with them the order and any gap."]}, "run_times": {"this_property": ["Our DFT code, r²SCAN single point with density of states (12 atoms, 14×14×14 k-mesh, 27×27×27 k-mesh for the density of states, spin-polarised): 22 min on 16 vCPUs (Intel Xeon)."]}}